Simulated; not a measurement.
{"formula": "Gd2YNiPt2Sn3", "space_group": "Amm2", "property": "plasma frequency and Fermi velocity", "method": {"name": "r²SCAN", "program": "The DFT code and BoltzTraP2 26.3.1", "known_error": "In our tests on 28 metals, its plasma frequencies missed the measured ones by 13% in the median and were mostly too high, most of all in the magnets Fe and FeSn, at 1.7 and 2.6 times the measured."}, "notes": ["BoltzTraP2 interpolated the bands from 655 irreducible k-points. The sums over the Fermi surface are at 300 K, without spin–orbit coupling. The plasma frequency is Drude's, unscreened. All electrons are taken to have one mean free path λ, which isn't calculated. Correlations that make electrons heavier are left out.", "These are the figures of the magnetic order that is given, and can change much with that order.", "The remaining notes are on the crystal's structure and ground state.", "r²SCAN can choose the wrong magnetic order in a metal."], "caution": "The crystal's structure or ground state is in some doubt; see the notes after the results.", "structure": {"cell": {"a": 3.943, "b": 12.952, "c": 7.482}, "sites": [["Gd", "4d", 0, 0.2035, 0], ["Y", "2a", 0, 0, 0.3906], ["Ni", "2a", 0, 0, 0.7956], ["Pt", "4e", 0.5, 0.1658, 0.2967], ["Sn", "2b", 0.5, 0, 0.043], ["Sn", "4e", 0.5, 0.1229, 0.6728]], "relaxed_in": "r²SCAN", "starting_structure": "a calculated one from the Open Quantum Materials Database"}, "values": {"plasma_frequency_eV": 2.54, "rms_fermi_velocity_1e5_m_per_s": 4.26, "resistivity_times_mean_free_path_1e-16_ohm_m2": 34.8, "lowest_plasma_frequency_eV": 1.82, "highest_plasma_frequency_eV": 3.27, "resistivity_times_mean_free_path_along_best_axis_1e-16_ohm_m2": 22.5, "resistivity_times_mean_free_path_along_worst_axis_1e-16_ohm_m2": 60.9}, "ground_state": {"method": "r²SCAN", "program": "dft", "energy_above_hull_meV_per_atom": 1, "magnetic_order": "antiferromagnetic", "kind_of_order_is_decided_in_this_method": false}, "notes_on_the_results": {"notes": ["The plasma frequency is 3.27 eV along a, 2.30 along c and 1.82 along b, with a root mean square of 2.54. On their own k-mesh, these sums have 0.29 states per eV and atom at the Fermi level.", "The resistivity times λ is 22.5 × 10⁻¹⁶ Ω m² along a, 39.5 along c and 60.9 along b, with a harmonic mean of 34.8.", "The remaining notes are on the crystal's structure and ground state.", "The magnetic order is undecided, since the lowest states are too close to rank with confidence."]}, "run_times": {"this_property": ["r²SCAN single point with band energies, 8 runs (18 atoms, 256 k-points, spin-polarised): from 81 s (bands at 102 k-points) to 5.7 min (bands at 327 k-points) on 16 vCPUs, summing to 26 min.", "BoltzTraP2, band interpolation and Boltzmann transport, 4 runs (18 atoms, 12 bands): from 4 s (40 irreducible k-points) to 7 s (258 irreducible k-points) on 4 vCPUs (AMD EPYC), summing to 22 s.", "Together these used 6.9 vCPU-hours."]}}